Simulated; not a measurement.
{"material": "amorphous Ge₄₄Sb₁₄Se₂₉Te₁₃", "nominal_atomic_percent": {"Ge": 44.0, "Sb": 14.0, "Se": 29.0, "Te": 13.0}, "how_its_cells_were_made": "A learned potential (a NEP) cooled 6 melts of about 100 atoms (starting temperature 1200 K) at 0.7 K/ps, under 0.3 GPa, and another, PET-MAD, annealed them. VASP, in r²SCAN+rVV10 without spin, then relaxed each glass's atoms and volume at 0 K. The melts were cooled under a load, which was chosen to bring six trial glasses near their measured densities. So fast a quench leaves more disorder than a real glass has, and the composition may really crystallise or unmix.", "cells": 6, "density": {"method": "The volume that VASP's r²SCAN+rVV10 gave after the learned potential's quench.", "known_error": "It was about 4% under the measured density in 32 chalcogenide glasses and films.", "g_per_cm3": 5.21}, "thermal_conductivity": {"method": "Calculated by the harmonic theory of Allen and Feldman, in r²SCAN+rVV10 without spin, by our plane-wave PAW DFT code. That relaxed each cell's atoms again at its volume, to 0.003 eV/Å, and found its force constants by perturbation theory, at 300 eV and Γ. They were interpolated to 4×4×4 wavevectors, with the long-ranged forces of the Born charges. Those forces are left out in cells 1, 3, 4, 5 and 6, where the filled and empty levels at that k-point, which may be a defect's, lie within 0.5 eV, and the levels there are smeared by 0.05 eV. A mode's diffusivity sums its couplings to the others by the heat flux, and we gave that sum's delta function a Gaussian's standard deviation of 0.38 to 0.4 meV, which is four spacings of the lower half of the modes. The modes have Bose–Einstein statistics, and the structure is frozen at every temperature. Anharmonicity, the long free paths of sound waves, any electrons' heat and a film's interfaces are left out.", "known_error": "It usually reads low, and it failed its check on changes. For about 35 chalcogenide glasses and films at room temperature, it gave a median of about 0.75 of the measured value, and 0.6 to 1.15 for eight in ten. Most bulk selenides read about 0.7, as did Ge₂Sb₂Te₅, the best-measured film, while one laboratory's films and two Te-rich glasses mostly read high. It followed the changes among bulk Ge–Ga–Se glasses, but among like tellurides it did worse than assuming none. Other temperatures are unchecked, and many such glasses soften or crystallise below 600 K.", "numerical_tests": "In tests on about ten chalcogenide cells, another k-point moved the value at 300 K by up to 4%, and the recommended 500 eV by about 1% at most. Leaving out the Born charges' forces lowered it by 2 to 6%. VASP's force constants, with our own sum, gave 7% more in one cell. Twice the atoms moved GeSe₂'s by −1 ± 3%.", "at_300_k_w_per_m_k": 0.181, "its_standard_error_over_the_cells": 0.004, "by_cell_at_300_k_w_per_m_k": {"1": 0.196, "2": 0.179, "3": 0.185, "4": 0.173, "5": 0.184, "6": 0.171}, "thermal_diffusivity_at_300_k_mm2_per_s": 0.129, "by_temperature_w_per_m_k": {"100 K": 0.165, "150 K": 0.174, "200 K": 0.178, "250 K": 0.18, "300 K": 0.181, "400 K": 0.182, "500 K": 0.183, "600 K": 0.183}}, "minimum_thermal_conductivity": {"method": "Cahill and Pohl's formula, for comparison, with the speeds of sound from Voigt's averages of VASP's r²SCAN+rVV10 elastic constants. For those a learned potential proposed how the ions follow a strain.", "known_error": "It reads high. For about 35 chalcogenides, the value at 300 K was a median 1.3 times the measured one, and 1.1 to 2.1 for eight in ten. Such cells' Young's moduli average about 14% under the measured ones, so the speeds are probably a little low.", "longitudinal_and_transverse_speeds_km_per_s": [2.8, 1.56], "at_300_k_w_per_m_k": 0.35, "at_high_temperature_w_per_m_k": 0.36}, "thermodynamics": {"method": "Our harmonic sums over the same r²SCAN+rVV10 modes of our DFT code, at constant volume.", "known_error": "They weren't checked against measurements. They leave out anharmonicity, expansion, the glass transition and the configurational entropy.", "heat_capacity_j_per_g_k": {"100 K": 0.204, "150 K": 0.24, "200 K": 0.256, "250 K": 0.265, "300 K": 0.27, "400 K": 0.275, "500 K": 0.277, "600 K": 0.279}, "vibrational_entropy_at_300_k_j_per_k_and_mole_of_atoms": 41.8, "zero_point_energy_mev_per_atom": 24.7}, "vibrations": {"method": "Our sums over the same harmonic r²SCAN+rVV10 modes and Allen–Feldman diffusivities of our DFT code, with the cells pooled. A participation ratio is 1 where all atoms share a mode's energy equally.", "known_error": "They weren't checked against measurements. In four cells of various glasses, VASP's wavenumbers agreed within about 5 cm⁻¹ (root mean square). So small a cell describes the lowest band poorly, and overstates a localised mode's participation ratio.", "columns": ["per cent of the modes", "their mean diffusivity in mm²/s", "per cent of the conductivity at 300 K", "their mean participation ratio at Γ", "per cent of the infrared intensity at Γ, by the Born charges of cell 2"], "by_wavenumber_per_cm": {"0 to 20": [1.4, 0.694, 7.6, 0.25, 0.2], "20 to 40": [7.6, 0.33, 20.2, 0.42, 2.7], "40 to 60": [11.7, 0.247, 23.4, 0.46, 5.3], "60 to 80": [12.8, 0.193, 19.8, 0.49, 6.7], "80 to 100": [10.7, 0.14, 11.9, 0.45, 7.3], "100 to 120": [6.7, 0.092, 4.9, 0.34, 4.8], "120 to 140": [5.5, 0.066, 2.9, 0.25, 6.1], "140 to 160": [6.2, 0.047, 2.3, 0.21, 9.1], "160 to 180": [6.4, 0.037, 1.8, 0.19, 8.8], "180 to 200": [6.4, 0.031, 1.5, 0.18, 9.4], "200 to 220": [6.7, 0.03, 1.5, 0.17, 8.8], "220 to 240": [6.2, 0.024, 1.1, 0.14, 10.2], "240 to 260": [5.6, 0.018, 0.7, 0.12, 9.9], "260 to 280": [3.9, 0.011, 0.3, 0.09, 6.6], "280 to 300": [2.0, 0.004, 0.1, 0.05, 4.1], "300 to 320": [0.2, 0.001, 0.0, 0.03, 0.0]}}, "run_times": ["r²SCAN+rVV10 relaxation, perturbation theory and Allen–Feldman sums in our DFT code, 5 runs (100 atoms): 854 to 1,144 s each on 16 vCPUs (AMD EPYC).", "r²SCAN+rVV10 relaxation, perturbation theory with a field and Allen–Feldman sums in our DFT code (100 atoms): 930 s on 16 vCPUs (AMD EPYC)."]}